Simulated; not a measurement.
{"formula": "BaIr2BAs", "space_group": "I4mm", "property": "relaxed structure and formation energy", "method": {"name": "r²SCAN", "program": "our DFT code", "known_error": "On compounds other than oxides and halides in our tests, it missed measured formation enthalpies by 0.06 eV per atom and volumes by 1.6% on average. Its competing phases and elements may have used any of our builds. Put on one zero, their energies agreed within 0.13 meV per atom in nine of ten, but about one magnetic run in fifty ended in another state."}, "notes": ["A learned potential took the relaxation's first steps, and DFT finished it. No distortion of lower symmetry was looked for, except any that an order of spins or orbitals brings, so the crystal may be unstable against one.", "The values with spin–orbit coupling rest on a further run, with no atom moved. All the others leave it out. In our tests on six compounds, our DFT code and VASP differed by 0.01 eV per atom on average in the coupling's effect on the formation energy.", "The hull is built from a list of measured and predicted phases of these elements, in the same method. Most of those were relaxed by a learned potential and then loosely by DFT, which in a few left the potential's cell as it was.", "In our tests the cohesive energies of 22 transition metals missed by 0.4 eV per atom on average, and a compound carries its elements' errors in proportion.", "The states at the Fermi level are averaged over about 0.1 eV.", "Our list of phases has no other structure of this formula, so none was compared."], "structure": {"cell": {"a": 3.995, "c": 12.166}, "sites": [["Ba", "2a", 0, 0, 0], ["Ir", "4b", 0, 0.5, 0.2381], ["B", "2a", 0, 0, 0.6762], ["As", "2a", 0, 0, 0.3548]], "relaxed_in": "r²SCAN", "before_relaxation": {"source": "a calculated one from the Open Quantum Materials Database", "space_group": "I4mm", "cell": {"a": 4.018, "c": 12.233}, "sites": [["Ba", "2a", 0, 0, 0], ["Ir", "4b", 0, 0.5, 0.2361], ["B", "2a", 0, 0, 0.6743], ["As", "2a", 0, 0, 0.3545]]}}, "values": {"formation_energy_eV_per_atom": -0.676, "energy_above_hull_meV_per_atom": 9, "cohesive_energy_eV_per_atom": 5.75, "band_gap_eV": 0.0, "states_at_fermi_level_per_eV_per_atom": 0.27, "unenhanced_sommerfeld_coefficient_mJ_per_K2_per_mol_of_atoms": 0.63, "density_g_per_cm3": 10.39, "volume_Å3_per_atom": 19.41, "magnetic_order": "none", "formation_energy_with_spin_orbit_eV_per_atom": -0.659, "band_gap_with_spin_orbit_eV": 0.0, "states_at_fermi_level_with_spin_orbit_per_eV_per_atom": 0.27, "dimensions_of_bonding": 3, "is_polar": true, "nearest_neighbours_Å": {"Ir–B": 2.13, "Ir–As": 2.45, "Ba–As": 3.33}, "neighbours": {"Ba": "4 As at 3.33 Å [BaAs₄, all to one side, with angles of 74 and 116°]", "Ir": "2 B at 2.13 Å (139° apart), 2 As at 2.45 Å and 4 Ir at 2.82 Å", "B": "4 Ir at 2.13 Å", "As": "4 Ir at 2.45 Å and 4 Ba at 3.33 Å"}, "shortest_distances_of_other_pairs_Å": {"Ba–Ir": 3.52, "Ba–B": 3.55, "Ba–Ba": 3.99}, "lowest_mixture_of_other_formulas": [{"formula": "BaIr4B4", "space_group": "P-1", "share_of_atoms": 0.45, "formation_energy_eV_per_atom": -0.487, "structure_is_from": "our own calculations"}, {"formula": "BaIrAs", "space_group": "P2_13", "share_of_atoms": 0.3, "formation_energy_eV_per_atom": -0.924, "structure_is_by_analogy": true}, {"formula": "BaIr2As2", "space_group": "I4/mmm", "share_of_atoms": 0.25, "formation_energy_eV_per_atom": -0.754, "structure_is_by_analogy": true}], "energy_above_that_mixture_meV_per_atom": 9}, "notes_on_the_results": {"notes": ["Through its 4 As, Ba shares edges with 4 Ba, and corners with 4 Ba (Ba–As–Ba 116°). That count leaves out Ir and B.", "The strongest bonds, judged by their lengths, form a three-dimensional network only if contacts that aren't among the listed neighbours are counted too, of which the shortest is Ba–Ir at 3.52 Å.", "The formation energy is relative to bcc Ba, fcc Ir, α-rhombohedral B and black As (not its usual form).", "No lower state came from starting with parallel spins.", "Its electrons could fill whole bands, but these overlap the next by at least 1.10 eV."]}, "run_times": {"relaxation_and_ground_state": ["The learned potential PET-MAD, first guess at the structure, which DFT may not use (5 atoms): 13 s on 4 vCPUs (AMD EPYC).", "Our DFT code, r²SCAN single point, 5 runs (5 atoms): from 7 s (400 k-points, light settings) to 15 s (400 k-points, spin-polarised, light settings) on 4 vCPUs (AMD EPYC), summing to 54 s.", "Our DFT code, r²SCAN relaxation (5 atoms, 400 k-points, 7 steps): 17 s on 4 vCPUs (AMD EPYC).", "Our DFT code, r²SCAN single point with band energies (5 atoms, 512 k-points, bands at 210 k-points): 28 s on 4 vCPUs (AMD EPYC).", "Our DFT code, r²SCAN single point with density of states (5 atoms, 243 k-points, 1,944-point k-mesh for the density of states): 21 s on 4 vCPUs (AMD EPYC).", "Our DFT code, r²SCAN+SOC single point with density of states (5 atoms, 243 k-points, 1,944-point k-mesh for the density of states): 22 s on 16 vCPUs (AMD EPYC).", "Together these used 15 vCPU-minutes."]}}